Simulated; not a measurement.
{"formula": "MgIrAgZn", "space_group": "F-43m", "property": "optical response and colour of a metal", "method": {"name": "r²SCAN", "program": "dft", "known_error": "In our tests on 21 metals, its reflectance near 633 nm missed the measured one by 4 percentage points in the median, but by 19 to 28 in copper, TiN and AuAl₂, and in an earlier test by 38 in VN."}, "notes": ["The spectrum is that of independent particles, without local fields or spin–orbit coupling. The free electrons' damping isn't calculated, but taken as 0.1 eV. The transitions between bands are smeared by 0.1 eV, and their lifetimes, which would smooth peaks and dips, are left out.", "A reflectance is a flat surface's at normal incidence, and the colour is that of its mirror reflection in daylight. They and ε are means over polarisations. The film is free-standing and has that mean ε, and the sunlight is AM1.5G. The sphere is far smaller than the wavelength, and a value for a range is a mean over photon energy.", "r²SCAN puts the filled d bands of Ag too high, so any transitions from them begin too low, in a true metal by some tenths of an eV.", "The lowest plasmon is taken as the first energy at which ε₁ rises through zero with an ε₂ under 2, or under 5 if that zero is sharp. The strongest peak of energy loss can lie far higher. Over 8 eV ε₁ often grazes zero, so the plasmon can be many eV wide, and another zero could have counted. Its energy hasn't been tested against measurement."], "values": {"unscreened_plasma_energy_of_free_electrons_eV": 6.65, "lowest_plasmon_eV": 12.52, "interband_onset_eV": null, "reflectance_percent": {"450 nm": 52, "550 nm": 64, "633 nm": 66, "650 nm": 65}, "permittivity_at_633_nm": {"ε1": -10, "ε2": 15}, "interband_ε2": {"0.5 eV": 82, "0.75 eV": 28, "1 eV": 23, "1.25 eV": 23, "1.5 eV": 15, "2 eV": 14, "3 eV": 7.5, "5 eV": 4.1}, "plasmonic_quality_−ε1/ε2_at_633_nm": 0.69, "colour_CIELAB": {"L*": 84, "a*": -1, "b*": 10, "C*": 10}, "sunlight_absorbed_by_an_opaque_piece_percent": 30, "daylight_through_a_10_nm_film_percent": 33, "absorption_of_a_small_sphere_in_water_um2_per_um3": {"400 to 700 nm": 25, "700 to 1350 nm": 4.2}, "mean_interband_ε2_from_800_to_2500_nm": 28}, "structure": {"cell": {"a": 6.223}, "sites": [["Mg", "4a", 0, 0, 0], ["Ir", "4c", 0.25, 0.25, 0.25], ["Ag", "4d", 0.75, 0.75, 0.75], ["Zn", "4b", 0.5, 0.5, 0.5]], "relaxed_in": "r²SCAN", "starting_structure": "a calculated one from the Alexandria database"}, "ground_state": {"method": "r²SCAN", "program": "dft", "energy_above_hull_meV_per_atom": 78, "magnetic_order": "none"}, "notes_on_the_results": {"notes": ["The mean ε₁ first rises through zero at 5.57 eV, but with an ε₂ of 3.6 that is too damped to count as a plasmon. With such a loss a zero counts only if its width is under a fifth of its energy, and this one's width is 2.61 eV. The lowest zero that is sharp, or has little loss, is the plasmon at 12.52 eV.", "Up to 8 eV, the mean ε₂ of the transitions between bands has a local peak of 6.5 at 7.6 eV. It is already over 1 at 0.3 eV, the lowest energy that is looked at, so no onset is given. A clear window, in which it stays under 1 just above the plasmon, is looked for only where the plasmon lies under 5 eV.", "Between 0.5 and 5 eV, a small sphere of it in water absorbs with its most prominent peak at 4.97 eV, where its cross-section for each volume is 103 μm² per μm³ and ε is −1.5 + 4.2i. The sphere's plasmon needs ε₁ near −3.5 and a small ε₂."]}, "run_times": {"this_property": ["r²SCAN single point with independent-particle optics (4 atoms, 1,024 k-points, 56 bands, k·p interpolation between the k-points): 30 s on 4 vCPUs (Intel Xeon)."]}}